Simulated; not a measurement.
{"formula": "CuSiO3", "space_group": "R-3", "property": "vacancy", "of": {"defect": "Si vacancy", "ends_as": "another defect, in which one Cu atom has moved into the empty site", "charge": 0}, "method": {"name": "r²SCAN supercell, relaxed in a fixed cell", "program": "dft", "known_error": "In 25 pure metals the vacancy's energy was 0.3 eV from the measured one on average and up to 1.1 eV off, and five vacancies other than O's in compounds with a gap were 0.2 to 1.1 eV too low; no alloy or metallic compound was checked, and of magnetic compounds only two oxides, whose O vacancies were 0.3 and 0.9 eV too high."}, "notes": ["Those differ slightly, which adds to the error of any difference between the runs, and can by itself fail a check.", "It is in an antiferromagnetic supercell of 120 atoms that repeats every 13.3 Å.", "In the compound the chemical potential of Si is at most its element's, and wherever it is lower, the vacancy costs less by as much.", "Only the neutral defect was calculated, though in a crystal with a gap a charged one may cost less.", "The remaining notes are on the crystal's structure and ground state.", "r²SCAN can choose the wrong magnetic order, or give one to a crystal that really has none."], "caution": "Some of these results are doubtful; see the notes after them.", "values": {"formation_energy_with_its_atom_put_in_its_element_eV": 12.74, "the_same_with_no_atom_moved_eV": 15.17, "element_as": "Si (space group Fd-3m)", "change_of_net_moment_muB": 2.0}, "structure": {"cell": {"a": 14.459, "c": 7.736}, "sites": [["Cu", "18f", 0.0102, 0.4089, 0.4448], ["Si", "18f", 0.0423, 0.825, 0.5372], ["O", "18f", 0.0166, 0.7173, 0.4304], ["O", "18f", 0.0573, 0.5543, 0.375], ["O", "18f", 0.0707, 0.1817, 0.4155]], "relaxed_in": "r²SCAN", "starting_structure": "a measured one from the Crystallography Open Database"}, "ground_state": {"method": "r²SCAN", "program": "dft", "energy_above_hull_meV_per_atom": 50, "magnetic_order": "antiferromagnetic"}, "notes_on_the_results": {"notes": ["Relaxing moves the nearest atoms: 4 O by 0.06 to 0.37 Å outwards. That counts only the distance from the site, and the whole move is up to 1.05 Å. One Cu atom has left its own site and ends in the empty one. The distances that shorten by 0.4 Å or more, to under 3.6 Å, are 1 Cu–O from 3.77 to 1.80 Å, 1 Cu–O from 4.51 to 1.85 Å, 1 Cu–O from 3.63 to 1.95 Å, 1 Cu–Si from 5.10 to 2.99 Å, 1 Cu–Cu from 5.46 to 3.35 Å, 1 Cu–Si from 5.21 to 3.11 Å and 4 more, which may include new bonds. One further Cu atom moves by 2.9 Å.", "The crystal's gap in r²SCAN is 1.84 eV, and the vacancy leaves 1.0 electrons in it, about 0.4 eV above the valence band, and 7.0 empty states in it, about 1.1 eV above the valence band (from 0.4 to 1.5 eV in this cell). Further empty levels lie down to about 0.2 eV under the conduction band, and further filled levels lie up to about 0.2 eV above the valence band.", "Many real oxides, nitrides and halides trap a hole on one or two anions beside a cation's vacancy, and a functional without exact exchange tends to spread it. So such a vacancy's empty levels may lie much deeper in the gap, and nothing here shows that it is a shallow acceptor.", "A learned potential (PET-OMat) gave DFT its first guess. It also pushed the atoms around this vacancy to look for other minima, and the lowest that it reached in that way led DFT to a higher form. Six further starting structures for DFT had a new bond or two between the vacancy's anions. Those gave no clearly lower form. The potential also relaxed nearby atoms of other elements into the empty site. Only its lowest result was a further starting structure for DFT, with one Cu moved in from 3.2 Å away. That led to the lowest form. No run began with a new bond between the anions around the site that the Cu left, which might lower the form with the moved Cu. A form with the site still empty could persist behind a barrier, which wasn't calculated. Such a search can miss a still lower form. Also relaxed: the same site from a pushed guess, 0.67 eV higher (its largest move is O's 0.82 Å, its shortest new contact is O–O at 1.47 Å and its highest filled level lies about 0.7 eV above the valence band); the same site from a starting structure with bonded anions, 0.91 eV higher (its largest move is O's 0.74 Å, its shortest new contact is O–O at 1.47 Å and its highest filled level lies about 0.5 eV above the valence band); the same site from a starting structure with bonded anions, 1.18 eV higher (its largest move is O's 0.82 Å, its shortest new contact is O–O at 1.49 Å and its highest filled level lies about 0.5 eV above the valence band); the same site from a starting structure with bonded anions, 1.22 eV higher; the same site from a starting structure with bonded anions, 1.40 eV higher; the same site from its first guess, 1.55 eV higher; the same site from the undistorted crystal, 1.70 eV higher. Part of that comparison is only on the relaxation's coarser k-points.", "The remaining notes are on the crystal's structure and ground state.", "Without a U, the gap in r²SCAN of a compound with moments on an open d shell can be several times too narrow."]}, "run_times": {"this_property": ["The learned potential PET-OMat, relaxations of a supercell with a vacancy (119 atoms, 1 defect position): 5.0 min on 16 vCPUs (Intel Xeon).", "r²SCAN relaxation in a fixed cell, 9 runs (4 k-points, spin-polarised): from 2.0 min (119 atoms, 6 steps) to 6.8 min (119 atoms, 12 steps) on 16 vCPUs, summing to 36 min.", "r²SCAN relaxation in a fixed cell, 2 runs (119 atoms, 4 k-points, spin-polarised): 35 min (10 steps) and 47 min (11 steps) on 16 vCPUs (AMD EPYC).", "r²SCAN single point, 4 runs (spin-polarised): from 17 s (60 atoms, 16 k-points) to 6.5 min (119 atoms, 2×2×2 k-mesh) on 16 vCPUs, summing to 11 min.", "r²SCAN single point, 5 runs (spin-polarised): from 38 s (60 atoms, 2×2×2 k-mesh) to 20 min (119 atoms, 4 k-points) on 4 vCPUs, summing to 51 min.", "r²SCAN single point, with its SCF unconverged (119 atoms, 4 k-points, spin-polarised): 14 min on 16 vCPUs (AMD EPYC).", "r²SCAN single point (119 atoms, 4 k-points, spin-polarised): 23 min on 32 vCPUs (AMD EPYC).", "Together these used 55 vCPU-hours.", "Its runs, timed or not, include those on the perfect crystal, but not any shared ones behind its element's energy.", "Besides those, the learned potential PET-OMat, relaxations with an atom of another element moved into the empty site: 19 min on 16 vCPUs (AMD EPYC), for 64 vacancies at once."]}}